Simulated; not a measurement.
{"property": "capture of carriers at a defect's level", "host": "silicon", "formula": "Si", "space_group": "Fd-3m", "defect": "C on a site of Si next to C on a site of Si", "symbol": "C_Si–C_Si", "level": "(-1/-2)", "series": ["Capture at the levels of C_Si–C_Si in silicon", "Capture at the (-1/-2) level of C_Si in silicon, alone and with a neighbouring defect"], "method": "Every value is calculated by DFT, and not measured, in our plane-wave PAW DFT code. Each is under its method's name: the screened hybrid HSE06; DD-r²SCAN, which is r²SCAN with a share of 1/ε∞ = 0.089 of unscreened exact exchange; the middle-range hybrid HISS; or plain r²SCAN, whose gap is too narrow. The cell has 216 sites, on r²SCAN's lattice, with a shifted 2×2×2 k-mesh and smooth cutoffs centred on 390 eV (HSE06, DD-r²SCAN, HISS and r²SCAN). Each charge's start came from a search of many sites, shapes and spins in r²SCAN and HSE06, on an earlier build. HSE06 relaxed those starts. To find two states that a downhill path joins, one charge's structure is then given the other charge and relaxed. Each method relaxed both states at those spins, and followed each along the line through the minima, with closed shells kept unpolarised. Lower electronic states were searched for at both minima's structures, and not at the other points. The points take a looser SCF tolerance than the default, which moved a test's energy by under 0.2 meV. Where the carrier leaves its orbital on the defect, the difference of the two curves is extended as a straight line. Levels have Kumagai and Oba's correction (Phys. Rev. B 89, 195205), and count from that method's own band edges. Cross-sections follow Alkauskas, Yan and Van de Walle (Phys. Rev. B 90, 075202), on each method's anharmonic curves. All take HSE06's electron–phonon coupling with the bands within 26 meV of the edge, uncorrected for the cell's charge, and a point charge's Sommerfeld factor at HSE06's harmonic mean mass. That analysis is by our own code. There is no spin–orbit coupling, dispersion term, vibrational entropy or narrowing of the gap by vibrations.", "lab_check": {"result": "This kind missed most of the marks that were set before it was compared with measurements. Only its levels passed. The figures are HSE06's, mostly for Si, Ge and GaN, and no gate oxide or silicon nitride was checked.", "levels": "Passed in HSE06 and DD-r²SCAN, and missed in the other two. 55 of 57 were found, and missed by 0.13 eV on average (10% of the gap), and by up to 0.67. DD-r²SCAN's missed by 0.13, HISS's by 0.18 and r²SCAN's by 0.28. Differences within a host missed by 0.14 eV, which is 90% of their mean size, though those over 0.2 eV had the right sign in 93% of pairs. The only three in oxides (Ga₂O₃ and ZnO) were all about 0.4 eV too shallow (34 to 71% of their depth). HSE06's gaps of GaN and AlN are 8% too narrow, and the other hybrids' 5 to 16% too wide. Oxides' gaps may be further off.", "relaxation_energies": "Missed. 20 were too large by 0.17 eV on average (53% of the measured mean), as an offset and not a factor, and the other hybrids' were larger still. In GaN about 0.07 eV of that comes from how the measured ones are defined. Changes within a host were good to 28%, and those over 0.1 eV had the right sign in 96% of pairs. Ten phonon energies were 37% too low, largely as they leave out the ions beyond the cell.", "light": "Missed. All 16 energies were too low, by 0.45 eV on average (17%; DD-r²SCAN's missed by 12% and HISS's by 11%) and by up to 1.3 in ZnO, though changes over 0.2 eV within a host all had the right sign. Ten widths in GaN were within 11% on average, but their order was unreliable.", "cross_sections": "Missed badly. 30 of 44 got a value. The 16 that release under three times their relaxation energy were off by a median factor of 10, and by up to 10⁵. The other 14 were off by a median factor of about 6,000, and by up to 10¹⁰ or more, nearly all too low, as were all 7 at attractive centres.", "barriers": "Missed. The cross-sections' own had a value for only 11, which missed by 0.02 eV on average, or as much as their size. Of the 16 classical barriers on the curves, 8 were under 0.1 eV, and the rest were 0.12 to 2.3 eV. So a high barrier or a small cross-section here doesn't show that the real capture is slow."}, "known_error": "A random sample, of 69 levels of 25 defects, was repeated in HSE06 in a cell about twice as large, at one k-point. In gaps over 2 eV the levels moved by 0.3% of the gap on average, the relaxation energies by 1.5% of their mean and the barriers by 5% of theirs. In narrower gaps those were 1.3%, 7% and 27%, the last mostly in a few cases. Cross-sections typically moved under twofold, but at worst by over 10⁵ (in Ge). By the later, fuller set of those repeats, about one in nine distances between the minima, and one in seven Huang–Rhys factors, moved by 10% or more. Searching 26 crossings in all coordinates changed their barriers by about 20% of their mean, and lowered 5 by over 0.1 eV. In a small cell, VASP's HSE06 repeated 172 sums of the two relaxation energies to 0.3% of their mean in the wider gaps, and to 0.5% in the narrower. In one more it ended in another electronic state, and was 55% higher. A barrier that rests on an extended curve is rough. Searching 61 defects again, with three times the random moves, found a lower state at 7 of their 183 stable charges (4%).", "definitions": "Q is the mass-weighted distance along the straight line from the higher charge's minimum (x = 0) to the lower's (x = 1). A charge's relaxation energy is its energy at the other's structure above its own minimum. Its phonon energy is from the cell's curvature along Q about that minimum, and its Huang–Rhys factor counts the phonons in its relaxation. A barrier on the curves is the least classical energy at which the two states meet, with the carrier at its band's edge. Tunnelling or a crossing off the line can make a real activation energy far lower, and a repulsive centre's field adds to it. Marcus's is (released − λ)²/4λ, for the mean relaxation energy λ, where the two are within twofold. A capture is inverted if it releases more than the final charge's relaxation energy. Light's energies are vertical ones, between the level and that band's edge. They're given where they lie in the gap and both charges keep the carrier on the defect, and don't show that it glows. A width is at half height, for a Gaussian. It takes one vibration along the line for all those in the cell, and so is narrower than they would give wherever soft and stiff ones both take part. A cross-section is for direct capture by many phonons alone, into one final structure, and is the coefficient over √(3kT/m), with the density-of-states mass. It leaves out capture through excited or hydrogen-like states, other vibrations, Auger capture and light, so a real one can be far larger. The carrier is taken to be in its band, though many oxides trap holes by themselves. A host's atom between the sites, with an empty site beside it, has sometimes just swung aside by about 1 Å, with its bonds whole. A small v is a vacancy.", "band_gap_eV": {"HSE06": 1.14, "DD-r²SCAN": 1.15, "HISS": 1.42, "r²SCAN": 0.77}, "level_above_valence_band_eV": {"HSE06": 0.95, "DD-r²SCAN": 0.96, "HISS": 1.22, "r²SCAN": 0.74}, "distance_between_the_minima_u½Å": {"HSE06": 0.92, "DD-r²SCAN": 0.88, "HISS": 0.96, "r²SCAN": 0.8}, "longest_move_of_an_atom_Å": {"HSE06": 0.12, "DD-r²SCAN": 0.11, "HISS": 0.11, "r²SCAN": 0.09}, "states": [{"charge": -1, "net_spin_μB": 1, "structure_in_HSE06": "One C lies 0.47 Å from a 4-fold site of Si, with 3 Si at 1.87 Å. One C lies 0.55 Å from a 4-fold site of Si, with 3 Si at 1.90 Å. Those two atoms are 3.37 Å apart.", "relaxation_energy_eV": {"HSE06": 0.12, "DD-r²SCAN": 0.11, "HISS": 0.16, "r²SCAN": 0.08}, "phonon_energy_meV": {"HSE06": 34, "DD-r²SCAN": 34, "HISS": 38, "r²SCAN": 33}, "Huang_Rhys_factor": {"HSE06": 3.4, "DD-r²SCAN": 3.2, "HISS": 4.3, "r²SCAN": 2.5}}, {"charge": -2, "net_spin_μB": 0, "structure_in_HSE06": "One C lies 0.59 Å from a 4-fold site of Si, with 3 Si at 1.85 Å. One C lies 0.59 Å from a 4-fold site of Si, with 3 Si at 1.85 Å. Those two atoms are 3.54 Å apart.", "relaxation_energy_eV": {"HSE06": 0.13, "DD-r²SCAN": 0.12, "HISS": 0.18, "r²SCAN": 0.09}, "phonon_energy_meV": {"HSE06": 36, "DD-r²SCAN": 37, "HISS": 41, "r²SCAN": 35}, "Huang_Rhys_factor": {"HSE06": 3.5, "DD-r²SCAN": 3.3, "HISS": 4.2, "r²SCAN": 2.6}}], "electron_capture": {"reaction": "C_Si–C_Si(-1) + e⁻ → C_Si–C_Si(-2)", "centre": "repulsive", "energy_released_eV": {"HSE06": 0.19, "DD-r²SCAN": 0.19, "HISS": 0.2, "r²SCAN": 0.04}, "barrier_on_the_curves_eV": {"HSE06": 0.01, "DD-r²SCAN": 0.01, "HISS": 0.0, "r²SCAN": 0.01}, "Marcus's_barrier_eV": {"HSE06": 0.01, "DD-r²SCAN": 0.01, "HISS": 0.0, "r²SCAN": 0.01}, "emitted_light_eV": {"HSE06": 0.06, "DD-r²SCAN": 0.07}, "absorbed_light_that_frees_the_carrier_eV": {"HSE06": 0.3, "DD-r²SCAN": 0.3, "HISS": 0.37, "r²SCAN": 0.12}, "direct_multiphonon_cross_section_at_300_K_cm²": {"HSE06": 1.3e-16, "DD-r²SCAN": 1.2e-16, "HISS": 1.2e-16, "r²SCAN": 4.7e-17}, "its_range_among_the_hybrids_in_decades": 0.0, "in_HSE06": {"coupling_eV_per_u½Å": 0.022, "coupling_taken_at": "C_Si–C_Si(-2)", "Sommerfeld_factor_at_300_K": 0.034, "coefficient_at_300_K_cm³_per_s": 2.8e-09, "cross_section_cm²": {"150 K": 5.4e-17, "450 K": 1.8e-16}, "its_activation_energy_near_300_K_eV": 0.02}}, "hole_capture": {"reaction": "C_Si–C_Si(-2) + h⁺ → C_Si–C_Si(-1)", "centre": "attractive", "energy_released_eV": {"HSE06": 0.95, "DD-r²SCAN": 0.96, "HISS": 1.22, "r²SCAN": 0.74}, "barrier_rests_on_an_extended_curve_in": "HSE06, HISS and r²SCAN", "barrier_on_the_curves_eV": {"HSE06": 2.48, "DD-r²SCAN": "not found, as too few points count", "HISS": 2.28, "r²SCAN": 1.47}, "Marcus's_barrier_eV": {"HSE06": 1.41, "DD-r²SCAN": 1.52, "HISS": 1.63, "r²SCAN": 1.23}, "emitted_light_eV": {"HSE06": 0.84, "DD-r²SCAN": 0.85, "HISS": 1.06, "r²SCAN": 0.65}, "its_width_at_0_K_eV": {"HSE06": 0.13, "DD-r²SCAN": 0.12, "HISS": 0.19, "r²SCAN": 0.12}, "absorbed_light_that_frees_the_carrier_eV": {"HSE06": 1.08, "DD-r²SCAN": 1.08, "HISS": 1.4}, "doubts_on_the_cross_section": "In HSE06 the capture releases over three times its relaxation energy, where one vibration gives far too little, and other routes usually take over. An attractive centre often captures much faster through its hydrogen-like states.", "direct_multiphonon_cross_section_at_300_K_cm²": {"HSE06": "under 1e-24", "HISS": "under 1e-24", "r²SCAN": 2.9e-23}, "in_HSE06": {"coupling_eV_per_u½Å": 0.02, "coupling_taken_at": "C_Si–C_Si(-1)", "Sommerfeld_factor_at_300_K": 14.0}}, "agreement_between_methods": {"the_level_lies": {"in the gap's upper half": "HSE06, DD-r²SCAN, HISS and r²SCAN"}, "the_lower_barrier_on_the_curves_is": {"the electron's": "HSE06, HISS and r²SCAN"}, "the_electron's_capture_is": {"inverted": "HSE06, DD-r²SCAN and HISS", "not inverted": "r²SCAN"}, "the_hole's_capture_is": {"inverted": "HSE06, DD-r²SCAN, HISS and r²SCAN"}, "range_of_λ_among_the_hybrids_as_percent_of_its_mean": 40}, "atoms_in_HSE06": {"orbital_that_takes_the_carrier": "By Löwdin's projections at x = 0.5 and one k-point, which can make like atoms differ, it has 42% on C2 (mostly p) and 13% on C1 (mostly p), and 6% on the half of the atoms that is furthest from the defect.", "columns": "atom | place at x = 0, in Å from the defect's middle | move to x = 1, in Å | moments at x = 0 and 1, in μB", "nearest_atoms": ["C1 | 0.97 0.97 -0.97 | 0.07 0.07 -0.07 | 0.13 0.00", "C2 | -0.97 -0.97 0.97 | -0.03 -0.03 0.03 | 0.44 0.00", "Si1 | 1.91 1.91 0.35 | 0.01 0.01 -0.02 | 0.01 0.00", "Si2 | 1.91 -0.35 -1.91 | 0.01 0.02 -0.01 | 0.01 0.00", "Si3 | -0.35 1.91 -1.91 | 0.02 0.01 -0.01 | 0.01 0.00", "Si4 | -1.89 -1.89 -0.42 | 0.01 0.01 0.05 | 0.04 0.00", "Si5 | -1.89 0.42 1.89 | 0.01 -0.05 -0.01 | 0.04 0.00", "Si6 | 0.42 -1.89 1.89 | -0.05 0.01 -0.01 | 0.04 0.00"]}, "curves_in_HSE06": {"columns": "x | Q in u½Å | the cell's energy in eV above its own minimum, of C_Si–C_Si(-1) | of C_Si–C_Si(-2). Brackets mark a point that the curve leaves out, as one charge's electrons are changing their state there or before it, and a dash one that wasn't obtained.", "points": ["-4.98 | -4.57 | 2.556 | (3.346)", "-3.58 | -3.28 | 1.383 | (2.227)", "-2.30 | -2.11 | 0.591 | 1.265", "-1.10 | -1.00 | 0.137 | 0.542", "0.00 | 0.00 | 0.000 | 0.129", "0.25 | 0.23 | 0.007 | 0.073", "0.50 | 0.46 | 0.029 | 0.033", "0.75 | 0.69 | 0.066 | 0.008", "1.00 | 0.92 | 0.115 | 0.000", "2.03 | 1.86 | (0.378) | 0.147", "3.07 | 2.81 | – | 0.613", "4.08 | 3.74 | – | 1.415", "5.12 | 4.69 | – | 2.619"]}, "host_crystal": {"primitive_cell_Å": ["0.0000 2.7221 -2.7221", "-2.7221 -2.7221 0.0000", "0.0000 2.7221 2.7221"], "supercell_matrix": [[-3, -6, -3], [-3, 0, 3], [-3, 0, -3]], "nearest_image_Å": 16.3, "means_over_directions_in_HSE06": {"optical_permittivity": 11.22, "static_permittivity": 11.2}, "masses_of_one_band_and_valley_in_HSE06": {"electron": {"density_of_states": 0.32, "harmonic_mean": 0.26}, "hole": {"density_of_states": 0.57, "harmonic_mean": 0.22}}}, "notes_on_the_results": {"notes_with_values_in_HSE06_unless_they_name_another_method": ["In the search for starts this pair at -1 and -2 lay above its separated parts at every Fermi level, so there it isn't bound, and would last only while they can't move."]}, "run_times": ["HSE06 relaxation and search for lower electronic states in our DFT code, 3 runs (216 atoms): 33 to 88 s each on one H100.", "HSE06 in our DFT code: both charges' relaxations, the points of both curves, and the searches for lower electronic states (216 atoms): 401 s on one H100.", "HSE06 relaxation of the perfect supercell, and band edges in the primitive cell, in our DFT code (216 atoms): 16 s on one H200.", "HSE06 electron–phonon couplings with the band edges in our DFT code (216 atoms): 368 s on one H100.", "DD-r²SCAN in our DFT code: both charges' relaxations, the points of both curves, and the searches for lower electronic states (216 atoms): 541 s on one H100.", "DD-r²SCAN relaxation of the perfect supercell, and band edges in the primitive cell, in our DFT code (216 atoms): 20 s on one H200.", "HISS in our DFT code: both charges' relaxations, the points of both curves, and the searches for lower electronic states (216 atoms): 384 s on one H100.", "HISS relaxation of the perfect supercell, and band edges in the primitive cell, in our DFT code (216 atoms): 29 s on one H200.", "r²SCAN in our DFT code: both charges' relaxations, the points of both curves, and the searches for lower electronic states (216 atoms): 2,356 s on 32 vCPUs (Intel Xeon).", "r²SCAN relaxation of the perfect supercell, and band edges in the primitive cell, in our DFT code (216 atoms): 44 s on 32 vCPUs (AMD EPYC)."]}